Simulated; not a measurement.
{"formula": "HfTi2Ni4Sb4", "space_group": "I-42m", "property": "Seebeck coefficient against doping and temperature", "of": {"carriers": "electrons"}, "method": {"name": "Boltzmann equation at a constant relaxation time, on r²SCAN's bands with spin–orbit coupling", "program": "The DFT code and BoltzTraP2 26.3.1", "known_error": "In our tests on 18 doped crystals with gaps under 1 eV in r²SCAN, it missed 76 measured coefficients by 24 μV/K in the median, and nine in ten by under 100."}, "notes": ["BoltzTraP2 interpolated the bands from 244 k-points that symmetry leaves distinct, and misses further points near the edges by about 1 meV.", "In an intermetallic compound of a transition metal, HSE06 can make the gap far too wide.", "Each mass is that of one parabolic band with as many electrons and the same conductivity or Seebeck coefficient. Those are of the electrons alone, and count the undoped crystal's own among them.", "The values without an axis are for grains of all orientations side by side.", "While one sign of carrier conducts, the coefficient depends on how the relaxation time changes with energy, and not on its length. The second set of values has scattering in proportion to the density of states, which in doped crystals missed measurements by more, nearly always falling short, and sometimes had the wrong sign.", "Doping only moves the Fermi level in the static crystal's bands, which is crude at 10²¹ per cm³. Phonon drag and polarons are left out, and whether the crystal can be so doped or so heated isn't calculated."], "caution": "Some of these results are doubtful; see the notes after them.", "values": {"net_doping_per_cm3": [1e+18, 1e+19, 1e+20, 1e+21], "seebeck_coefficient_microvolt_per_K": {"300 K": [-598, -401, -212, -67], "600 K": [-618, -492, -298, -124], "900 K": [-148, -375, -346, -163]}, "seebeck_coefficient_with_scattering_by_density_of_states_microvolt_per_K": {"300 K": [-535, -340, -163, -40], "600 K": [-613, -438, -245, -79], "900 K": [-374, -424, -290, -109]}, "seebeck_coefficient_by_axis_microvolt_per_K": {"a": {"300 K": [-619, -422, -232, -78], "600 K": [-597, -515, -320, -140], "900 K": [-42, -333, -367, -182]}, "c": {"300 K": [-587, -390, -201, -58], "600 K": [-634, -476, -282, -108], "900 K": [-272, -414, -327, -143]}}, "conductivity_over_relaxation_time_1e18_per_ohm_m_s": {"300 K": [0.022, 0.22, 2.2, 23], "600 K": [0.025, 0.22, 2.3, 22], "900 K": [0.21, 0.31, 2.2, 21]}, "conductivity_over_relaxation_time_by_axis_1e18_per_ohm_m_s": {"a": {"300 K": [0.011, 0.11, 1.2, 16], "600 K": [0.016, 0.14, 1.4, 16], "900 K": [0.17, 0.23, 1.5, 16]}, "c": {"300 K": [0.043, 0.43, 4.3, 37], "600 K": [0.043, 0.4, 3.9, 35], "900 K": [0.3, 0.48, 3.5, 31]}}, "undoped_seebeck_coefficient_microvolt_per_K": {"600 K": -69, "900 K": -107}, "undoped_seebeck_coefficient_with_scattering_by_density_of_states_microvolt_per_K": {"600 K": -477, "900 K": -358}, "undoped_seebeck_coefficient_by_axis_microvolt_per_K": {"a": {"600 K": 139, "900 K": 4}, "c": {"600 K": -307, "900 K": -241}}, "undoped_conductivity_over_relaxation_time_1e18_per_ohm_m_s": {"600 K": 0.0097, "900 K": 0.21}, "undoped_conductivity_over_relaxation_time_by_axis_1e18_per_ohm_m_s": {"a": {"600 K": 0.0078, "900 K": 0.17}, "c": {"600 K": 0.014, "900 K": 0.28}}, "undoped_carriers_of_each_sign_per_cm3": {"600 K": 2.4e+17, "900 K": 5.9e+18}, "fermi_level_above_the_conduction_band_bottom_eV": {"300 K": [-0.11, -0.05, 0.02, 0.16], "600 K": [-0.28, -0.16, -0.03, 0.15], "900 K": [-0.33, -0.27, -0.11, 0.12]}, "conductivity_mass_in_electron_masses": {"300 K": [1.3, 1.3, 1.3, 1.2], "600 K": [1.3, 1.3, 1.3, 1.3], "900 K": [1.3, 1.3, 1.3, 1.3]}, "seebeck_mass_in_electron_masses": {"300 K": [2.2, 2.3, 2.3, 2.3], "600 K": [2.3, 2.3, 2.3, 2.3], "900 K": [2.3, 2.3, 2.3, 2.3]}, "highest_power_factor_over_relaxation_time_1e10_W_per_m_K2_s": {"300 K": 12, "600 K": 34, "900 K": 56}, "doping_at_that_power_factor_per_cm3": {"300 K": 3e+20, "600 K": 9e+20, "900 K": 1e+21}, "seebeck_coefficient_at_that_power_factor_microvolt_per_K": {"300 K": -128, "600 K": -131, "900 K": -163}, "gap_of_these_bands_eV": 0.77}, "structure": {"cell": {"a": 5.94, "c": 11.722}, "sites": [["Hf", "2a", 0, 0, 0], ["Ti", "4d", 0, 0.5, 0.25], ["Ni", "8i", 0.2403, 0.2403, 0.1323], ["Sb", "4c", 0, 0.5, 0], ["Sb", "4e", 0, 0, 0.263]], "relaxed_in": "r²SCAN", "starting_structure": "a calculated one from the Open Quantum Materials Database"}, "ground_state": {"method": "r²SCAN", "program": "dft", "energy_above_hull_meV_per_atom": 6, "magnetic_order": "none"}, "notes_on_the_results": {"notes": ["The undoped crystal's own electrons and holes change the coefficient by 10 μV/K or more up to 10¹⁸ per cm³ at 600 K and up to 10¹⁹ at 900 K, and the second set's often at heavier doping and lower temperature too. Those values hang on the gap, and on giving electrons and holes the same relaxation time. HSE06 gives these bands a gap of 0.88 eV.", "The bands have a gap of 0.77 eV, against a gap of 0.80 eV without spin–orbit coupling.", "Within 0.3 eV of their bottom, the conduction bands have minima at the zone-boundary point k = (0, 0, 1) (one valley), at the zone-boundary point k = (0, 0, 1) (one valley, 0.04 eV higher) and at the zone-boundary point k = (0, 0, 1) (one valley, 0.18 eV higher). Here k is in the reciprocal axes of the conventional cell. Valleys with a barrier of under 15 meV between them count as one.", "The undoped values hang on the gap, and the coefficient above all on the assumption that electrons and holes have the same relaxation time. At 300 K the gap is too wide for the sums to give them.", "The highest power factor is sought among the dopings of 10¹⁷ to 10²¹ per cm³ that give the coefficient the carriers' own sign, and leave the Fermi level within 0.5 eV of the gap. At 900 K it is still rising at one of those limits.", "The remaining notes are on the crystal's structure and ground state.", "Without spin–orbit coupling, a narrow gap in r²SCAN of a compound of Sb, Te, Hg or Tl can be too wide as well as too narrow."]}, "run_times": {"this_property": ["r²SCAN+SOC single point with band energies, 3 runs (11 atoms, 5×5×5 k-mesh): from 40 s (bands at 27 k-points) to 1.7 min (bands at 132 k-points) on 16 vCPUs, summing to 3.1 min.", "BoltzTraP2, band interpolation and Boltzmann transport (11 atoms, 32 bands, 244 irreducible k-points): 11 s on 4 vCPUs (AMD EPYC).", "BoltzTraP2, band interpolation and search for valleys (11 atoms, 32 bands, 244 irreducible k-points): 3 s on 4 vCPUs (AMD EPYC).", "Together these used 50 vCPU-minutes."]}}